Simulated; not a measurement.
{"formula": "Cs2NiP2S6", "space_group": "P2_1/c", "property": "lattice thermal conductivity", "of": {"temperature_K": 600}, "method": {"name": "the phonons' Boltzmann equation with three-phonon, four-phonon and isotope scattering but none by spins, and wave-like tunnelling between branches, on forces from r²SCAN+rVV10", "program": "The DFT code, phono3py 4.13 and FourPhonon 1.3, with our own scripts for the force constants", "known_error": "In our tests near 300 K, some in PBEsol, crystals that were too anharmonic for this method or had imaginary modes came out at 0.3 to 4 times the measured value."}, "notes": ["The forces are those of the antiferromagnetic state that was calculated, at 0 K. Heat that the spins carry is left out, and so is their scattering of phonons. That scattering would lower the lattice's part, above all where the spins are disordered. In our test at 300 K, MnF₂, MnO and MnTe, and NiO and Fe₂O₃ with a U, came out at 0.7 to 1.4 times their measured conductivities, but Cr₂O₃ at 3.4 times.", "An element's sites are numbered in the order in which the structure lists them.", "Wavevectors q are in the reciprocal axes of the conventional cell.", "The remaining notes are on the crystal's structure and ground state.", "Without a U, the gap in r²SCAN+rVV10 of a compound with moments on an open d shell can be several times too narrow.", "r²SCAN+rVV10 can choose the wrong magnetic order, or give one to a crystal that really has none."], "caution": "Some of these results are doubtful; see the notes after them.", "values": {"conductivity_W_per_m_K": null}, "structure": {"cell": {"a": 5.913, "b": 12.642, "c": 9.361, "beta": 125.67}, "sites": [["Cs", "4e", 0.2935, 0.1722, 0.5298], ["Ni", "2a", 0, 0, 0], ["P", "4e", 0.3306, 0.539, 0.3783], ["S", "4e", 0.0196, 0.0689, 0.7619], ["S", "4e", 0.2068, 0.658, 0.4628], ["S", "4e", 0.4827, 0.0757, 0.2386]], "relaxed_in": "r²SCAN+rVV10", "starting_structure": "a measured one from the Crystallography Open Database"}, "ground_state": {"method": "r²SCAN+rVV10", "program": "dft", "energy_above_hull_meV_per_atom": 0, "magnetic_order": "antiferromagnetic"}, "notes_on_the_results": {"notes": ["The conductivity isn't settled, since at 600 K the calculated widths of its phonons are on average 9.3% of their frequencies, and we trust this perturbation theory only up to 8%. Without four-phonon scattering, whose calculated rates are unsure once they are so high, the mean width would be 5.4%. The fitted force constants give no imaginary phonon.", "The solution itself came to 0.57 W/(m K), as a mean over directions. That and the figures below may be far off, and count as no values. In our tests, crystals that were too anharmonic mostly came out at 0.4 to 0.9 times their measured conductivities, but CuI at 4 times. The force constants were fitted to the forces in 36 randomly displaced supercells, with Born charges found by perturbation theory with PBEsol+U, on the crystal as relaxed in that, with a U of 6.2 eV on Ni.", "By direction, the solution came to 0.93 W/(m K) along a, 0.40 along b and 0.59 along c, and its principal values are 0.39, 0.40 and 0.93. The lowest lies 2° from the normal to a and b.", "The heat capacity is 1.54 MJ/(m³ K). In displacements as large as classical thermal motion's, the cubic forces are 26% of the harmonic ones. The strongest bonds set that figure, which says little of a loosely held atom. Over all the modes, most of which carry little heat, the phonons' widths are on average 9.3% of their frequencies, and would be 5.4% without four-phonon scattering. Four-phonon collisions make 23% of the scattering of those that carry the heat.", "Half of the heat is carried by phonons below 33 cm⁻¹, and nine tenths below 139, in a spectrum that reaches 646 and whose widest gap runs from 276 to 393. Half is carried by free paths of over 6.5 nm, in modes that hold 0.98% of the heat capacity. Half is carried by phonons that are faster than 1.7 km/s, and half by those that live longer than 3.8 ps. These medians follow whichever modes still carry the heat, so more scattering can raise them. Those figures are of the mean over directions. In the worst one, half of the heat is carried by modes that hold 0.22% of the heat capacity, and the carriers' velocities have a median component that way of 1.3 km/s, and their lifetimes a median of 6.9 ps. In the best, those are 1.5%, 1.5 km/s and 2.4 ps.", "By frequency, in steps of 50 cm⁻¹ from zero, the shares of the heat are 70, 16, 6, 2, 1 and 1%, with 4% above 300. By branch, counted from the lowest at each wavevector, the first 6 carry 18, 18, 22, 5, 4 and 1%, and the other 60 together 31%.", "These are the 8 modes with the largest shares of the heat on this mesh of 315 wavevectors, each with its number of equivalent wavevectors, its frequency, speed and lifetime, and their joint share: branch 3 at q = (0, 1/5, 0), ×2, 16 cm⁻¹, 3.0 km/s, 23 ps, 3.7%; branch 3 at q = (0, 0, 1/7), ×2, 18 cm⁻¹, 2.8 km/s, 18 ps, 3.2%; branch 3 at q = (0, 1/5, 1/7), ×4, 25 cm⁻¹, 2.9 km/s, 9.8 ps, 2.9%; branch 3 at q = (1/9, 0, 0), ×2, 29 cm⁻¹, 3.8 km/s, 9.0 ps, 2.9%; branch 3 at q = (1/9, 0, −1/7), ×2, 30 cm⁻¹, 4.1 km/s, 5.7 ps, 2.2%; branch 3 at q = (1/9, 1/5, 0), ×4, 32 cm⁻¹, 3.3 km/s, 5.3 ps, 2.1%; branch 2 at q = (1/9, 1/5, −1/7), ×4, 19 cm⁻¹, 2.2 km/s, 9.9 ps, 1.8%; branch 1 at q = (0, 1/5, 0), ×2, 9 cm⁻¹, 1.7 km/s, 30 ps, 1.5%. The modes nearest Γ also stand for the longer waves that the mesh misses, so their shares, and those of the lowest frequencies, depend on the mesh. The four-phonon rates are sampled at random, so the lifetime and share of a mode that is scattered mostly that way can be far off.", "It would be 31% higher without four-phonon scattering, the same with one isotope of each element, and 1% lower by relaxation times, which treat every collision as resisting the flow. Tunnelling between modes gives 29% of it, or 0.17 W/(m K), which is left out of the shares of the heat above. Our own correction for the longest sound waves, which phono3py's mesh samples poorly, gives 10% of the conductivity. In grains of 100 nm, whose walls scatter every phonon, it is 0.52 W/(m K), or 91% as much. That includes 0.17 W/(m K) of tunnelling, which was calculated again with the walls' scattering added to the modes' widths. Of the heat in those grains, tunnelling aside, half is carried below 35 cm⁻¹ and nine tenths below 149, and the lowest three branches carry 54%. With tunnelling, the conductivity within such a grain is 0.88 W/(m K) along a, 0.35 along b and 0.54 along c. Tunnelling isn't calculated again for the mean values without four-phonon scattering and with one isotope of each element, but is held at 0.17 W/(m K).", "By the fitted force constants, the lowest optical mode at Γ is 33 cm⁻¹, with 40% of its kinetic energy on Cs, 35% on S (13% on S2 and 11% on S1), 13% on Ni and 12% on P; and the lowest mode of the waves that double the cell, at q = (0, 1/2, 0), is 21 cm⁻¹, moving the atoms mostly along c, with 47% of its kinetic energy on Cs, 32% on S (11% on S2 and 11% on S1), 10% on P and 10% on Ni. Under 40 cm⁻¹ the fit can be off by tens of cm⁻¹, and can hide a weak instability. A mode can be low because its atoms are heavy, so these shares needn't show which atom is held most loosely.", "At 600 K its phonons are strongly damped. Heat then also shifts their frequencies, which is left out, and can change the value by a third or more.", "A separate calculation of its harmonic spectrum, by frozen waves, found no imaginary mode at its own wavevectors."]}, "run_times": {"this_property": ["Drawing of randomly displaced supercells: 4 s on 4 vCPUs (AMD EPYC).", "r²SCAN+rVV10 single point, 40 runs (spin-polarised): from 43 s (132 atoms, 2 k-points) to 5.3 min (220 atoms, 4 k-points) on 16 vCPUs, summing to 64 min.", "PBEsol+U single point, 2 runs (44 atoms, spin-polarised): 13 s (8 k-points) and 41 s (45 k-points) on 16 vCPUs (AMD EPYC).", "PBEsol+U relaxation (44 atoms, 8 k-points, spin-polarised, 6 steps): 27 s on 16 vCPUs (AMD EPYC).", "PBEsol+U single point with band energies, 3 runs (44 atoms, 45 k-points, spin-polarised): from 47 s (bands at 11 k-points) to 89 s (bands at 41 k-points) on 16 vCPUs (AMD EPYC), summing to 3.1 min.", "PBEsol+U DFPT permittivity and Born charges with their ground state (44 atoms, 16 k-points, further k-points of its own for the field's response, spin-polarised): 3.4 min on 16 vCPUs (AMD EPYC).", "phono3py and FourPhonon, phonon Boltzmann transport with three-phonon scattering and randomly sampled four-phonon processes, after a fit of force constants to given forces (22 atoms, 315 three-phonon q-points): 5.6 min on 16 vCPUs (AMD EPYC).", "Together these used 21 vCPU-hours."]}}